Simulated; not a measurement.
{"formula": "NaSmSe2", "space_group": "R-3m", "property": "point defect", "of": {"defect": "Tb on Na's site"}, "method": {"name": "HSE06 supercell at one k-point, with the atoms held where r²SCAN+rVV10 left them after a search in PBEsol, and corrected for its size, with the 4f electrons of Tb held in the core, as many as Tb³⁺ has", "program": "VASP 6.6.1, with our DFT code for the band gap and the permittivities, and pydefect 0.10.1 for the correction", "known_error": "This sort of defect wasn't checked systematically, but donors' levels deeper than 0.1 eV were 0.3 eV from measured ones on average, and anion vacancies' 0.5 eV; any level at which the 4f shell of Tb gains or loses an electron is missing, and so is any charge that needs one."}, "notes": ["Charges from +2 to 0 were calculated, in a supercell of 48 atoms whose images lie 11.1 Å apart. There, at one mean-value k-point, away from Γ, VASP relaxed ten defect structures with PBEsol, and then, with r²SCAN+rVV10, the best at each charge that the defect held. A relaxation stops, often at its first step in the second functional, once it is predicted to gain under 4 meV more in the first or 8 meV in the second, and that gain is counted. One that runs out of steps may have up to 50 meV left. The size correction (after Kumagai and Oba) uses a static permittivity of 9.2 to 16.2 by axis.", "Only the nearest neighbours are listed, so longer bonds may be left out.", "The remaining notes are on the crystal's structure and ground state.", "Sm is calculated as trivalent, with its 4f electrons held in the core, so their moment and levels are left out. Its PAW file is pslibrary's, regenerated with an added f projector that was set by agreement with VASP.", "Sm's empty 4f level may really lie below the conduction band, and narrow the gap.", "The gap in r²SCAN+rVV10 is usually too narrow, unless a real 4f level lies inside it."], "caution": "Some of these results are doubtful; see the notes after them.", "values": {"host_band_gap_eV": 2.54, "stable_charges": [2, 1, 0], "further_charges_may_be_stable": true, "transition_levels": [{"charges": "+2/+1", "above_valence_band_eV": 2.4, "below_conduction_band_eV": 0.14, "kind": "shallow donor"}, {"charges": "+1/0", "above_valence_band_eV": 2.5, "below_conduction_band_eV": 0.04, "kind": "shallow donor"}]}, "structure": {"cell": {"a": 4.191, "c": 20.617}, "sites": [["Na", "3a", 0, 0, 0], ["Sm", "3b", 0, 0, 0.5], ["Se", "6c", 0, 0, 0.2458]], "relaxed_in": "r²SCAN+rVV10", "starting_structure": "a calculated one from the Materials Project"}, "ground_state": {"method": "r²SCAN+rVV10", "program": "our DFT code", "energy_above_hull_meV_per_atom": 0, "magnetic_order_without_4f_moments": "none"}, "notes_on_the_results": {"notes": ["VASP then ran HSE06 on two of the defect's structures and on the perfect cell, with the atoms held. Those are the states that were stable in r²SCAN or might become so, and the hybrid hasn't tested any other charge. The valence-band top is the perfect cell's highest level, moved by r²SCAN's step from its k-point to the true top, and the gap of 2.5 eV is HSE06's by our DFT code. The 4f electrons of Sm are held in the core, so any band edge, level or trapping that they would bring is left out.", "As the Fermi level rises through the gap, the defect's charge goes from +2 to +1, then 0. (+2/+1) is shallow: no deeper state of its electron was found, and a hydrogen-like model with a calculated band mass of 0.47 free-electron masses binds it by roughly 0.14 eV. (+1/0) is shallow: no deeper state of its electron was found, and a hydrogen-like model with a calculated band mass of 0.47 free-electron masses binds it by roughly 0.036 eV. No negative state was found to be stable in the gap.", "Counting from the valence-band top, the study from r²SCAN+rVV10's energies, in the same gap, has (+2/+1) shallow, about 0.14 eV from the conduction-band bottom by a hydrogen-like model; (+1/0) shallow, about 0.036 eV from the conduction-band bottom by a hydrogen-like model.", "At a charge of +2, it has 6 Se at 2.92 Å, where Na had 6 Se at 3.02 Å.", "In HSE06 some of the charge is in a band at a charge of +1, so that state is left out.", "The 4f electrons of Tb are held in the core, so any band edge, level or trapping that they would bring is left out. No run was made at a negative charge, since the search stops where PBEsol shows no level of the defect's own for more electrons, so such a state isn't ruled out.", "These further numbers aren't settled. A state at a charge of +1 isn't counted, since some of the charge is in a band. If it is counted, then by HSE06's own states, at +2 and +1, (+2/+1) lies 0.28 eV below the conduction-band bottom. The energy of so spread an electron depends on the cell. At its one k-point, the perfect crystal's lowest empty level lies 0.26 eV above the conduction-band bottom, and the electron gains up to 0.10 eV by exchange with itself.", "A shallow level's depth isn't the hybrid's own, since the model takes its mass and permittivity from the study in r²SCAN. HSE06 often makes so wide a gap too narrow, by a few tenths of an eV or, in the widest, by over 2 eV, so levels may lie further from one edge or both than is given, and one just inside the true gap may be missed.", "The remaining notes are on the crystal's structure and ground state.", "An estimate puts this formula's other structure higher. It rests on a stored DFT result in VASP's r²SCAN+rVV10, shifted by a fit to the scale of our DFT code's r²SCAN+rVV10. Only the shift depends on a structure that a learned potential relaxed."]}, "run_times": {"this_property": ["Our DFT code, r²SCAN single point, 2 runs (4 atoms): 6 s (108 k-points) and 8 s (392 k-points) on 4 vCPUs (AMD EPYC).", "Our DFT code, r²SCAN single point with band energies, 3 runs (4 atoms): from 5 s (196 k-points, bands at 4 k-points) to 9 s (108 k-points, bands at 68 k-points) on 4 vCPUs (AMD EPYC), summing to 20 s.", "Our DFT code, HSE06 single point with band energies (4 atoms, 108 k-points, bands at 1 k-point): 18 s on 16 vCPUs (AMD EPYC).", "Our DFT code, r²SCAN DFPT Γ-point phonons, permittivity and Born charges with their ground state (4 atoms, 196 k-points, 256-point k-mesh for the field's response in a reduced basis, 1,944-point k-mesh for the sum of the electric susceptibility): 4.8 min on 4 vCPUs (AMD EPYC).", "pydefect, finite-size charge corrections, 8 runs: 2 to 3 s each on 4 vCPUs (AMD EPYC), summing to 17 s.", "Its runs, timed or not, include those on the perfect crystal, and the semilocal search for the defect's structures."]}}